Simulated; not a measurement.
{"material": "Li2PtIn", "space_group": "F-43m (216)", "method": "Plane-wave PAW DFT in our DFT code, on a perfect, fully ordered crystal, which may really be disordered, or stable only at another pressure or temperature. The main method, r²SCAN, relaxed it at 0 K within its space group, and searched its primitive cell for a lower electronic or magnetic state. Its Fermi surface is in r²SCAN, PBEsol, LAK (the meta-GGA of Lebeda, Aschebrock and Kümmel), HSE06 and r²SCAN with spin–orbit coupling, all from that structure and any moments, with no further search. Spin–orbit coupling is left out unless it's named. The interpolated bands were cut into sheets at a row of energies, for a thermal mean at 295 K, and Chambers's formula was summed over the electrons' semiclassical orbits on them, without magnetic breakdown. Except in any section on phonons, the scattering isn't calculated. Every state is assumed to have either the same mean free path λ or the same relaxation time, whose size then cancels from the weak-field Hall coefficient.", "definitions": "The Hall tensor R is that of E = (R B) × J, and is negative for electrons. Its mean is a third of its trace. The Hall density is 1/|eR|, from that mean, and counts the carriers only for a single round pocket. ρλ is the resistivity times an equal path, and its mean is that of the mean conductivity. The Hall mobility is the size of the mean R over the mean resistivity, so in an anisotropic metal it mixes directions. It's left out where the anisotropy is extreme, or puts it above the mobility for every choice of axes. The ballistic conductance is per area of the named plane. x lies along a, y in the plane of a and b, and z at right angles to both.", "tests": "Our tests, as shares of a Hall tensor's largest component (or of 0.5e-10 m³/C, if that is more), for assumed scattering: in the main method, finer meshes and sheets moved about 4,000 metals' tensors at 0 K by a median 0.3%, about one in 100 by over 10%, and the worst by 56%. Our own sum over the triangles stands in for the orbits where the usual sheets failed, where ρλ differs over tenfold between directions, or where the tensors at 0 and 295 K lie very far apart. In PBEsol, VASP with BoltzTraP2 repeated 131 cells of up to 8 atoms within a median 2.5% for equal paths and 5% for equal times, though a tenth were over about 20% off, and the worst 73%. The finer settings moved the mean transverse magnetoresistance at 100 T nm by a median 0.3% of itself and up to 20%, where it's over 0.001%. HSE06's k-mesh is twice as coarse as the others', and neither it nor the phonons' meshes were tested.", "lab_check": "Our Hall coefficients missed their lab check, which was fixed beforehand for equal paths. In 15 nonmagnetic compounds at room temperature, two of them silicides and none an aluminide, the main method's differed from the measured ones by a median 59%, with one sign wrong, and 5 of 14 elements' signs were wrong too. For equal times the compounds' differed by 57%, with no sign wrong. With the phonons' own scattering they differed by 39%, with no sign wrong, in the 14 that gave a value. Most of the measurements are of films or were read off figures, and three doubtful ones were left out. Other studies of three of our worst misses, which we looked for only afterwards, differ from those used by up to tenfold and lie nearer to ours, so these figures may overstate our errors up to twofold.", "series": ["Crystals in F-43m with 1 In, 1+1 Li and 1 X in the primitive cell: Hall coefficients", "Crystals in F-43m with 1+1 Li, 1 Pt and 1 X in the primitive cell: Hall coefficients"], "doubts": ["Some of these results are doubtful; see the notes after them."], "with_the_phonons'_scattering": {"method": "The linearised Boltzmann equation was solved at 295 K, at each functional's own 0 K lattice and without spin–orbit coupling, with harmonic phonons and their couplings from density-functional perturbation theory. It leaves out thermal expansion, anharmonicity, defects and all other scattering. The mean free path is ρλ over the resistivity, averaged over three axes.", "by_method": {"r²SCAN": {"Hall_coefficient_1e-10_m3_C": 1.01, "resistivity_uohm_cm": 8.82, "mean_free_path_nm": 10.7, "Hall_mobility_cm2_V_s": 11.0, "cell_lengths_A": [6.328, 6.328, 6.328]}, "PBEsol": {"Hall_coefficient_1e-10_m3_C": 0.958, "resistivity_uohm_cm": 8.68, "mean_free_path_nm": 10.7, "Hall_mobility_cm2_V_s": 11.0, "cell_lengths_A": [6.293, 6.293, 6.293]}, "RPBE": {"Hall_coefficient_1e-10_m3_C": 0.993, "resistivity_uohm_cm": 10.5, "mean_free_path_nm": 9.39, "Hall_mobility_cm2_V_s": 9.4, "cell_lengths_A": [6.449, 6.449, 6.449]}}, "the_resistivity's_lab_check": "This method missed its lab check. At room temperature the main method differed from the measured phonon-limited resistivities of 10 compounds by a factor of 1.6 on average (7 too low). Studies of one compound can differ by 70%. It differed from 16 less certain values, most of which include defects' resistance, by a factor of 1.9 on average (15 too low)."}, "Hall_coefficient_at_295_K_for_assumed_scattering_1e-10_m3_C": {"r²SCAN": {"equal_mean_free_paths": -0.208, "equal_relaxation_times": 0.833}, "PBEsol": {"equal_mean_free_paths": -0.207, "equal_relaxation_times": 0.813}, "LAK": {"equal_mean_free_paths": -0.207, "equal_relaxation_times": 0.822}, "HSE06": {"equal_mean_free_paths": -0.16, "equal_relaxation_times": 0.783}, "r²SCAN with spin–orbit coupling": {"equal_mean_free_paths": -0.239, "equal_relaxation_times": 0.771}}, "its_mean_for_equal_paths": {"sign": "All 5 methods with a value have it negative, though they share that assumption.", "range_across_methods_1e-10_m3_C": 0.079, "as_percent_of_their_mean_size": 39.0, "equal_times_give_the_opposite_sign_in": ["r²SCAN", "PBEsol", "LAK", "HSE06", "r²SCAN with spin–orbit coupling"]}, "by_band_in_r²SCAN_for_equal_paths": {"about": "The bands near the Fermi level, upwards in energy, but for those with next to no part. Two that a screw axis sticks together on a face of the zone count as one.", "bands": [{"percent_of_the_conductivity": 20.1, "part_of_the_mean_Hall_coefficient_1e-10_m3_C": 0.586}, {"percent_of_the_conductivity": 47.0, "part_of_the_mean_Hall_coefficient_1e-10_m3_C": 0.064}, {"percent_of_the_conductivity": 32.9, "part_of_the_mean_Hall_coefficient_1e-10_m3_C": -0.857}]}, "magnetoresistance": {"about": "The rise of the resistivity in a field, in % and to no finer than 0.001, for equal paths. It depends only on the field times the path. A mean is over fields and currents along x, y and z. These values have no lab check.", "transverse_mean": {"r²SCAN": {"100 T nm": 0.36, "1000 T nm": 17.0}, "PBEsol": {"100 T nm": 0.36, "1000 T nm": 17.0}, "LAK": {"100 T nm": 0.37, "1000 T nm": 17.0}, "HSE06": {"100 T nm": 0.37, "1000 T nm": 17.0}, "r²SCAN with spin–orbit coupling": {"100 T nm": 0.3, "1000 T nm": 16.0}}, "longitudinal_mean": {"r²SCAN": {"100 T nm": 0.2, "1000 T nm": 6.9}, "PBEsol": {"100 T nm": 0.2, "1000 T nm": 6.9}, "LAK": {"100 T nm": 0.2, "1000 T nm": 6.9}, "HSE06": {"100 T nm": 0.19, "1000 T nm": 6.7}, "r²SCAN with spin–orbit coupling": {"100 T nm": 0.14, "1000 T nm": 6.5}}}, "Fermi_surface": {"r²SCAN": {"rho_lambda_1e-16_ohm_m2": 9.46, "mean_speed_1e5_m_s": 10.0, "ballistic_conductance_1e15_S_m2": {"(001)": 0.818, "(110)": 0.779, "(111)": 0.785}}, "PBEsol": {"rho_lambda_1e-16_ohm_m2": 9.45, "mean_speed_1e5_m_s": 9.49, "ballistic_conductance_1e15_S_m2": {"(001)": 0.819, "(110)": 0.78, "(111)": 0.785}}, "LAK": {"rho_lambda_1e-16_ohm_m2": 9.44, "mean_speed_1e5_m_s": 10.3, "ballistic_conductance_1e15_S_m2": {"(001)": 0.82, "(110)": 0.781, "(111)": 0.786}}, "HSE06": {"rho_lambda_1e-16_ohm_m2": 9.33, "mean_speed_1e5_m_s": 11.2, "ballistic_conductance_1e15_S_m2": {"(001)": 0.829, "(110)": 0.788, "(111)": 0.799}}, "r²SCAN with spin–orbit coupling": {"rho_lambda_1e-16_ohm_m2": 9.71, "mean_speed_1e5_m_s": 9.64, "ballistic_conductance_1e15_S_m2": {"(001)": 0.792, "(110)": 0.759, "(111)": 0.769}}}, "at_0_K": {"Hall_coefficient_1e-10_m3_C": {"r²SCAN": {"equal_mean_free_paths": -0.206, "equal_relaxation_times": 0.831}}, "largest_change_of_a_component_with_finer_meshes_and_sheets_in_r²SCAN": {"equal_mean_free_paths": {"1e-10_m3_C": 0.0, "percent_of_the_largest_component": 0.1}, "equal_relaxation_times": {"1e-10_m3_C": 0.0, "percent_of_the_largest_component": 0.0}}}, "copper_calculated_likewise": {"Hall_coefficient_at_295_K_1e-10_m3_C": {"with_the_phonons'_scattering": {"r²SCAN": -0.399, "PBEsol": -0.389, "RPBE": -0.477}, "equal_mean_free_paths": {"r²SCAN": -0.357, "PBEsol": -0.358, "LAK": -0.35, "HSE06": -0.375}, "equal_relaxation_times": {"r²SCAN": -0.452, "PBEsol": -0.453, "LAK": -0.444, "HSE06": -0.472}}, "transverse_magnetoresistance_at_100_T_nm_percent": {"r²SCAN": 0.027, "PBEsol": 0.027, "LAK": 0.027, "HSE06": 0.028}}, "structure_in_r²SCAN": {"conventional_cell": {"lengths_A": [6.3282, 6.3282, 6.3282], "angles_deg": [90.0, 90.0, 90.0]}, "primitive_vectors_A": [[0.0, 3.1641, 3.1641], [3.1641, 0.0, 3.1641], [3.1641, 3.1641, 0.0]], "fractional_sites": [["Li", 0.0, 0.0, 0.0], ["Li", 0.25, 0.25, 0.25], ["Pt", 0.5, 0.5, 0.5], ["In", 0.75, 0.75, 0.75]]}, "notes_on_the_results": {"doubts": ["The mean Hall coefficient's sign depends on the scattering: r²SCAN's for equal paths is the opposite of that for equal times and the phonons' own scattering in r²SCAN, PBEsol and RPBE, and so may be wrong.", "In r²SCAN its bands' parts of the mean Hall coefficient for equal paths nearly cancel, so unequal scattering could change even its sign."]}, "run_times": ["r²SCAN relaxation of the crystal, with a search for lower electronic states, in our DFT code (4 atoms): 69 s on 32 vCPUs (Intel Xeon).", "r²SCAN Fermi sheets at 295 K, with their orbits in a magnetic field, in our DFT code (4 atoms): 73 s on 16 vCPUs (Intel Xeon).", "r²SCAN Fermi sheets at 0 K, with their orbits in a magnetic field, in our DFT code, 2 runs (4 atoms): 11 to 38 s each on 16 vCPUs (AMD EPYC, AMD EPYC 9755).", "PBEsol Fermi sheets at 295 K, with their orbits in a magnetic field, in our DFT code (4 atoms): 41 s on 16 vCPUs (AMD EPYC).", "LAK Fermi sheets at 295 K, with their orbits in a magnetic field, in our DFT code (4 atoms): 84 s on 16 vCPUs (AMD EPYC 9755).", "HSE06 Fermi sheets at 295 K, with their orbits in a magnetic field, in our DFT code (4 atoms): 40 s on 16 vCPUs (AMD EPYC 9R45).", "r²SCAN with spin–orbit coupling Fermi sheets at 295 K, with their orbits in a magnetic field, in our DFT code (4 atoms): 97 s on 16 vCPUs (Intel Xeon).", "r²SCAN phonons and their Hall coefficient, in our DFT code (4 atoms): 254 s on 32 vCPUs (AMD EPYC).", "PBEsol relaxation of the crystal, with a search for lower electronic states, in our DFT code (4 atoms): 21 s on 32 vCPUs (AMD EPYC).", "PBEsol phonons and their Hall coefficient, in our DFT code (4 atoms): 346 s on 32 vCPUs (AMD EPYC 9755).", "RPBE relaxation of the crystal, with a search for lower electronic states, in our DFT code (4 atoms): 54 s on 32 vCPUs (Intel Xeon).", "RPBE phonons and their Hall coefficient, in our DFT code (4 atoms): 425 s on 32 vCPUs (AMD EPYC 9755)."]}